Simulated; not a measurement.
{"material": "amorphous SiO₂/largely crystalline HfO₂ with an oxide layer of 50% In and 50% Sc", "family": "dipole layers between amorphous silica and largely crystalline hafnia", "design": {"dopant": "In", "codopant": "Sc", "share": 50}, "added_cations_1e14_per_cm2": {"In": 3.63, "Sc": 3.63}, "method": "Learned potentials made this structure. NEP89 quenched the two films, and PET-MAD relaxed them, and then, with every mass set to 25 u, melted the middle of the stack at 5000 K, held it at 3200 K for 4.5 ps, cooled it to 1400 K in 9 ps and then to 100 K, and relaxed it. r²SCAN at 500 eV (PAW, Γ point, dipole correction) then relaxed it for up to 12 steps, towards 0.12 eV/Å. Atoms tagged 0 stayed where the potentials put them, and those tagged 2 moved as one body. The undoped stacks' and crystalline oxides' values were calculated beforehand in the DFT code, with the same PAW files. A threshold shift is the vacuum step of a blank, which is the same stack with a layer of HfO₂, less this stack's.", "check_against_measurements": "This method missed its check: for six elements, differences between mean shifts were 0.32 V off, where 0.25 was allowed and predicting no change gives 0.44. That supports a large change's direction, and not its size. The other quantities are unchecked. No measured shift was compared for In. Measured with Sc alone, in other stacks: −0.05 V for a whole film of its oxide, with fixed charge taken out (Adachi et al., ECS Transactions 11(4), 157, 2007).", "limits": "There is no silicon channel, gate metal or fixed charge, and the layer was put at the interface by hand. The potentials have no explicit long-range electrostatics. PET-MAD's energies favour large dipoles more than r²SCAN's do, so it probably exaggerates differences between layers. The slab's free faces can set its gap. The melt's height is fixed by an assumed volume for each oxide, which the added thickness mostly repeats.", "note": "This is one small glass. Its step scatters from glass to glass by 0.6 to 1.2 V, depending on the layer, so only the mean of many is a prediction. A state's shares are as the DFT code divides it among the atoms, and another division would give other shares.", "zero_of_the_shifts": "The blank only adds HfO₂ to HfO₂, which should shift nothing, yet its vacuum step lies 0.26 ± 0.05 V from that of the stack with no layer, for an unknown cause. So the zero of these shifts is unsure by about that much, and those from the blank were mostly more negative than the measured ones. This layer's mean shift is negative from the blank and positive from the stack with no layer, so the calculation doesn't show which way it moves a threshold.", "threshold_shift_of_all_cells_V": {"mean": -0.08, "standard_error": 0.066, "cells": 127, "mean_from_the_stack_with_no_layer": 0.192}, "r2SCAN": {"vacuum_step_hafnia_less_silica_eV": -2.282, "slab_gap_eV": 3.723, "highest_filled_state_shares": {"O": 0.96, "Si": 0.03, "Hf": 0.0, "Sc": 0.0, "In": 0.01}, "lowest_empty_state_shares": {"O": 0.54, "Si": 0.02, "Hf": 0.09, "Sc": 0.05, "In": 0.3}, "threshold_shift_V": 1.053, "largest_force_left_eV_per_angstrom": 0.298, "dopants": {"In": {"effective_coordination_number": 4.91, "oxygen_bond_angstrom": 2.118, "share_of_its_oxygens_on_Si": 0.37, "share_of_its_oxygens_on_Hf": 0.89}, "Sc": {"effective_coordination_number": 4.56, "oxygen_bond_angstrom": 2.051, "share_of_its_oxygens_on_Si": 0.28, "share_of_its_oxygens_on_Hf": 0.83}}, "Si_O_Si_bridges": 40, "oxygens_on_one_Si": 16, "O_O_bonds": 0}, "structure_from_the_learned_potentials": {"cell_angstrom": [10.5, 10.5, 29.0], "elements": "O Si O O Si Si O O O O O Si O Si O Si O O Si O O O O Si Si O Si O Si O Si O O O Si Si O O Si O O O Si O Si O Si Si Si O O O Si Si O O O Si O O O O O O O Si O O O O O O O O O Hf Hf O O O O O O O O Hf O O O O O O O Hf O O O O O O Hf Hf O O O O Hf O Hf Hf O O O Hf Hf O O O O Hf O O O Hf O Hf O O O Hf Hf Hf O Hf O Hf O Hf Hf Hf Hf O O Hf O O O Sc Sc O O In In In Sc In O Sc O O O O O O", "tags": "10000011001001100010110110111100101010111001000100110000111000100000101021221112222212211222121221111221111112211112122111212222222222111122111111111111111111111111", "positions_angstrom": [[8.428, 9.462, 9.79], [5.124, 1.172, 6.354], [5.323, 3.706, 8.692], [8.865, 1.651, 6.057], [7.66, 2.62, 6.576], [10.136, 1.412, 7.027], [6.48, 0.36, 14.371], [3.787, 1.194, 10.105], [8.237, 4.099, 6.323], [4.528, 6.225, 8.698], [4.202, 8.094, 12.048], [8.641, 9.618, 8.184], [7.549, 8.554, 5.332], [7.135, 4.246, 13.042], [3.062, 2.604, 12.192], [0.167, 6.698, 8.718], [8.772, 8.165, 7.482], [3.753, 8.69, 9.159], [3.158, 10.234, 9.559], [9.89, 0.076, 7.905], [5.987, 7.026, 13.949], [8.07, 3.142, 12.158], [0.75, 8.021, 7.922], [0.102, 7.483, 11.738], [2.749, 8.766, 12.139], [2.434, 0.303, 8.218], [8.483, 9.487, 11.398], [9.897, 8.95, 11.976], [2.885, 2.503, 10.603], [3.256, 3.981, 9.957], [5.025, 7.752, 8.742], [9.002, 6.321, 5.513], [6.486, 1.881, 10.406], [10.246, 2.674, 8.055], [7.669, 1.044, 15.277], [6.013, 2.256, 8.889], [3.081, 7.488, 15.387], [3.163, 4.462, 7.294], [10.432, 2.765, 9.69], [8.54, 2.35, 14.99], [8.073, 0.445, 11.988], [3.552, 1.296, 5.974], [1.809, 5.321, 6.992], [8.4, 4.832, 13.953], [9.44, 5.14, 6.542], [1.423, 5.681, 8.545], [2.34, 0.419, 6.608], [2.335, 8.921, 15.16], [8.935, 7.883, 5.873], [7.305, 10.165, 7.459], [2.385, 9.81, 10.942], [10.052, 6.3, 12.64], [4.047, 4.688, 8.686], [1.264, 8.144, 6.372], [5.156, 1.198, 7.992], [0.493, 4.634, 6.272], [6.103, 7.75, 9.931], [7.928, 1.841, 11.162], [10.267, 4.152, 10.48], [9.471, 5.82, 8.019], [0.996, 1.225, 6.202], [10.416, 8.448, 5.469], [0.777, 8.792, 15.523], [2.024, 6.709, 6.126], [6.22, 2.295, 5.864], [6.49, 9.203, 6.411], [7.465, 2.416, 8.18], [5.609, 8.139, 7.266], [10.294, 7.155, 10.184], [2.268, 9.375, 6.085], [1.369, 2.141, 10.12], [5.518, 10.246, 5.676], [4.258, 5.097, 23.618], [2.806, 8.666, 19.464], [6.742, 10.346, 21.85], [8.217, 3.346, 23.237], [0.441, 6.885, 19.282], [5.343, 8.581, 20.051], [2.566, 9.513, 13.609], [1.492, 3.343, 21.852], [4.26, 8.595, 23.615], [6.739, 3.347, 21.855], [9.464, 3.355, 21.65], [4.26, 1.596, 23.615], [5.416, 3.37, 17.921], [5.627, 5.097, 22.145], [4.217, 10.348, 21.658], [4.115, 1.913, 15.289], [8.066, 4.676, 18.91], [1.492, 6.843, 21.854], [1.818, 1.591, 23.665], [9.512, 1.598, 23.604], [0.632, 3.258, 13.686], [0.379, 5.093, 22.137], [0.083, 8.696, 20.053], [7.072, 8.597, 23.666], [1.817, 5.091, 23.667], [0.343, 1.674, 19.925], [2.235, 6.363, 18.527], [5.419, 1.559, 20.012], [4.917, 0.145, 15.981], [0.382, 8.592, 22.134], [4.214, 6.848, 21.659], [4.963, 5.078, 19.911], [6.716, 1.448, 16.565], [5.062, 6.79, 17.812], [9.709, 9.021, 16.673], [6.006, 3.533, 13.877], [5.929, 7.157, 11.836], [0.382, 1.592, 22.134], [7.073, 1.595, 23.665], [8.559, 7.754, 15.44], [9.905, 7.228, 17.695], [9.641, 10.484, 19.538], [4.13, 3.124, 19.437], [1.818, 8.594, 23.665], [5.622, 8.786, 15.795], [6.741, 6.846, 21.855], [1.495, 10.344, 21.848], [4.984, 6.838, 15.702], [2.54, 3.536, 18.142], [8.304, 1.658, 19.584], [9.51, 5.098, 23.611], [1.382, 1.742, 17.985], [9.512, 8.595, 23.606], [8.218, 6.844, 23.238], [4.212, 3.351, 21.66], [9.465, 6.847, 21.649], [7.07, 5.096, 23.668], [2.963, 3.342, 23.244], [8.218, 10.344, 23.235], [5.629, 1.595, 22.143], [9.468, 10.347, 21.649], [2.964, 10.342, 23.241], [10.21, 2.907, 17.671], [10.287, 3.101, 15.509], [2.934, 1.355, 19.252], [4.044, 7.074, 19.501], [2.964, 6.842, 23.244], [5.63, 8.596, 22.143], [4.02, 10.176, 19.617], [0.175, 5.024, 19.992], [1.387, 1.971, 15.897], [9.394, 3.412, 19.504], [1.673, 7.578, 12.057], [5.082, 10.461, 17.951], [0.322, 10.458, 17.843], [6.83, 0.882, 18.518], [6.322, 5.159, 18.271], [9.243, 1.796, 10.249], [3.027, 10.05, 16.087], [2.498, 2.166, 14.029], [5.368, 3.515, 15.779], [7.184, 8.816, 14.327], [9.979, 4.388, 12.395], [2.137, 5.18, 16.819], [7.4, 8.527, 12.207], [8.667, 5.872, 15.681], [6.723, 5.397, 16.26], [8.249, 9.843, 18.268], [0.158, 5.022, 15.986], [6.587, 5.282, 11.923], [3.88, 5.021, 15.746], [8.693, 10.315, 15.469]]}, "structure_after_r2SCAN": {"cell_angstrom": [10.5, 10.5, 29.0], "elements": "O Si O O Si Si O O O O O Si O Si O Si O O Si O O O O Si Si O Si O Si O Si O O O Si Si O O Si O O O Si O Si O Si Si Si O O O Si Si O O O Si O O O O O O O Si O O O O O O O O O Hf Hf O O O O O O O O Hf O O O O O O O Hf O O O O O O Hf Hf O O O O Hf O Hf Hf O O O Hf Hf O O O O Hf O O O Hf O Hf O O O Hf Hf Hf O Hf O Hf O Hf Hf Hf Hf O O Hf O O O Sc Sc O O In In In Sc In O Sc O O O O O O", "tags": "10000011001001100010110110111100101010111001000100110000111000100000101021221112222212211222121221111221111112211112122111212222222222111122111111111111111111111111", "positions_angstrom": [[8.347, 9.534, 9.789], [5.124, 1.172, 6.354], [5.323, 3.706, 8.692], [8.865, 1.651, 6.057], [7.66, 2.62, 6.576], [10.136, 1.412, 7.027], [5.913, 0.422, 14.143], [3.724, 1.157, 10.148], [8.237, 4.099, 6.323], [4.528, 6.225, 8.698], [4.043, 7.987, 11.909], [8.641, 9.618, 8.184], [7.549, 8.554, 5.332], [7.036, 4.265, 13.14], [2.998, 2.655, 12.176], [0.167, 6.698, 8.718], [8.772, 8.165, 7.482], [3.753, 8.69, 9.159], [3.111, 10.206, 9.566], [9.89, 0.076, 7.905], [5.656, 7.07, 13.845], [7.968, 3.224, 12.168], [0.75, 8.021, 7.922], [-0.086, 7.557, 11.71], [2.607, 8.673, 12.078], [2.434, 0.303, 8.218], [8.349, 9.557, 11.4], [9.78, 9.037, 11.936], [2.84, 2.499, 10.595], [3.242, 3.963, 9.935], [5.025, 7.752, 8.742], [9.002, 6.321, 5.513], [6.443, 1.908, 10.414], [10.246, 2.674, 8.055], [7.138, 1.116, 14.988], [6.013, 2.256, 8.889], [2.493, 7.476, 15.466], [3.163, 4.462, 7.294], [10.402, 2.79, 9.675], [8.207, 2.236, 14.684], [7.989, 0.516, 12.022], [3.552, 1.296, 5.974], [1.809, 5.321, 6.992], [8.226, 4.775, 14.201], [9.44, 5.14, 6.542], [1.423, 5.681, 8.545], [2.34, 0.419, 6.608], [1.866, 8.948, 15.071], [8.935, 7.883, 5.873], [7.305, 10.165, 7.459], [2.265, 9.739, 10.893], [9.703, 6.466, 12.603], [4.047, 4.688, 8.686], [1.264, 8.144, 6.372], [5.156, 1.198, 7.992], [0.493, 4.634, 6.272], [6.127, 7.749, 9.902], [7.869, 1.902, 11.19], [10.234, 4.237, 10.345], [9.471, 5.82, 8.019], [0.996, 1.225, 6.202], [10.416, 8.448, 5.469], [0.262, 8.935, 15.258], [2.024, 6.709, 6.126], [6.22, 2.295, 5.864], [6.49, 9.203, 6.411], [7.465, 2.416, 8.18], [5.609, 8.139, 7.266], [10.214, 7.185, 10.15], [2.268, 9.375, 6.085], [1.316, 2.153, 10.133], [5.518, 10.246, 5.676], [3.558, 5.398, 23.358], [2.152, 8.818, 19.226], [6.043, 10.646, 21.59], [7.518, 3.647, 22.977], [0.131, 7.235, 19.122], [4.708, 8.874, 19.794], [2.421, 9.38, 13.565], [0.793, 3.643, 21.591], [3.56, 8.895, 23.354], [6.04, 3.648, 21.594], [8.765, 3.655, 21.39], [3.561, 1.896, 23.355], [4.948, 3.487, 17.789], [4.928, 5.398, 21.885], [3.518, 10.649, 21.398], [3.605, 2.051, 15.187], [7.759, 5.018, 18.166], [0.793, 7.143, 21.594], [1.118, 1.891, 23.405], [8.813, 1.899, 23.343], [0.312, 3.589, 13.479], [-0.321, 5.394, 21.876], [-0.548, 9.011, 19.805], [6.372, 8.898, 23.406], [1.117, 5.391, 23.406], [-0.278, 2.014, 19.651], [1.84, 6.481, 18.368], [4.746, 1.788, 19.786], [4.349, 0.241, 15.751], [-0.318, 8.893, 21.874], [3.514, 7.149, 21.399], [4.435, 5.32, 19.697], [6.22, 1.638, 16.265], [4.623, 6.95, 17.608], [9.244, 9.207, 16.476], [5.814, 3.524, 13.797], [5.847, 7.161, 11.775], [-0.317, 1.893, 21.873], [6.373, 1.896, 23.404], [7.963, 7.816, 15.561], [9.582, 7.457, 17.52], [9.023, 10.796, 19.274], [3.494, 3.352, 19.18], [1.118, 8.895, 23.405], [5.003, 8.864, 15.568], [6.042, 7.146, 21.595], [0.795, 10.644, 21.588], [4.558, 6.87, 15.519], [2.006, 3.764, 17.838], [7.688, 2.066, 19.292], [8.811, 5.399, 23.35], [0.808, 1.996, 17.639], [8.813, 8.895, 23.346], [7.519, 7.145, 22.978], [3.513, 3.652, 21.4], [8.766, 7.148, 21.389], [6.371, 5.396, 23.408], [2.263, 3.642, 22.984], [7.519, 10.645, 22.975], [4.93, 1.896, 21.883], [8.769, 10.647, 21.389], [2.265, 10.643, 22.981], [9.625, 3.113, 17.346], [9.712, 3.401, 15.181], [2.307, 1.574, 18.97], [3.542, 7.275, 19.246], [2.265, 7.143, 22.984], [4.931, 8.897, 21.883], [3.355, 10.393, 19.339], [-0.413, 5.375, 19.742], [0.82, 2.192, 15.616], [8.903, 3.711, 19.166], [1.484, 7.518, 12.039], [4.522, 10.7, 17.723], [-0.247, 10.696, 17.609], [6.197, 1.26, 18.269], [5.814, 5.319, 18.081], [9.191, 1.886, 10.292], [2.476, 10.11, 16.024], [2.078, 2.521, 13.91], [4.934, 3.598, 15.612], [6.719, 8.884, 14.267], [9.698, 4.599, 12.156], [1.691, 5.508, 16.51], [7.234, 8.606, 12.185], [8.294, 6.018, 16.108], [6.137, 5.494, 16.087], [7.639, 10.18, 18.05], [-0.268, 5.256, 15.883], [6.664, 5.365, 12.009], [3.423, 5.087, 15.445], [8.078, 10.31, 15.242]]}, "run_times": ["melt and quench of 2 cells with the learned potential PET-MAD, 64 runs (164 atoms): 2,557 to 7,213 s each on 4 vCPUs (AMD EPYC, Intel Xeon).", "r²SCAN relaxation, 128 runs (164 atoms): 101 to 719 s each on 16 vCPUs (AMD EPYC, Intel Xeon).", "HSE06 single point, 4 runs (164 atoms): 594 to 761 s each on 16 vCPUs (AMD EPYC, Intel Xeon)."]}